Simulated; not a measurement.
{"formula": "BaAu2Bi2", "space_group": "P4/nmm", "property": "electric field gradients and quadrupole couplings", "method": {"name": "r²SCAN+rVV10", "program": "dft", "known_error": "These runs use's own PAW data, which differ from the ground state's."}, "notes": ["Spin–orbit coupling is left out, which can move the gradients at and beside Au and Bi. In our tests it moved some heavy elements' by next to nothing, and Bi's in Bi₂Se₃ by over half."], "caution": "Some of these results are doubtful; see the notes after them.", "structure": {"origin_choice": 2, "cell": {"a": 5.019, "c": 11.336}, "sites": [["Ba", "2c", 0.25, 0.25, 0.2343], ["Au", "2a", 0.75, 0.25, 0], ["Au", "2c", 0.25, 0.25, 0.6313], ["Bi", "2b", 0.75, 0.25, 0.5], ["Bi", "2c", 0.25, 0.25, 0.8753]], "relaxed_in": "r²SCAN+rVV10", "starting_structure": "a calculated one from the Open Quantum Materials Database"}, "values": {"sites": {"Ba": {"Vzz_1e21_V_per_m2": 0.81, "asymmetry": 0.0, "isotope": "137Ba", "quadrupole_coupling_size_MHz": 4.61, "highest_NQR_line_MHz": 2.3}, "Au1": {"Vzz_1e21_V_per_m2": -5.31, "asymmetry": 0.0, "isotope": "197Au", "quadrupole_coupling_size_MHz": 70.3, "highest_NQR_line_MHz": 35.1}, "Au2": {"Vzz_1e21_V_per_m2": -6.15, "asymmetry": 0.0, "isotope": "197Au", "quadrupole_coupling_size_MHz": 81.3, "highest_NQR_line_MHz": 40.7}, "Bi1": {"Vzz_1e21_V_per_m2": -48.6, "asymmetry": 0.0, "Vzz_axis": "along c", "isotope": "209Bi", "quadrupole_coupling_size_MHz": 496, "highest_NQR_line_MHz": 82.7}, "Bi2": {"Vzz_1e21_V_per_m2": 2.79, "asymmetry": 0.0, "Vzz_axis": "along c (towards a neighbouring Au)", "isotope": "209Bi", "quadrupole_coupling_size_MHz": 28.5, "highest_NQR_line_MHz": 4.74}}}, "ground_state": {"method": "r²SCAN+rVV10", "program": "dft", "energy_above_hull_meV_per_atom": 12, "magnetic_order": "none"}, "notes_on_the_results": {"notes": ["The gradients are for atoms at rest. Vzz is the tensor's principal value of largest size. A coupling is the size of eQVzz/h, for the isotope's tabulated quadrupole moment Q (Stone, IAEA, INDC(NDS)-0833, 2021, and for Bi arXiv:2503.19488). A site's number counts its element's sites in the structure's order.", "At Bi2, a coarser mesh of k-points changes the gradient by 21%.", "By Löwdin's projections in the DFT code, Bi1's p orbital along the axis of Vzz holds 1.31 electrons, and the two across it 1.05 each on average; Bi2's p orbital along the axis of Vzz holds 1.21 electrons, and the two across it 1.21 each on average. These counts move charge from anions to cations, so they compare only between sites with like neighbours, and to about 0.03 electron. In our tests such counts followed large changes of a gradient, but not always those of about 10%.", "The gradient at Au1 and Au2 is less sure than the known error says. Those of linear gold(I) were 11 to 38% too small, and those of square-planar gold(III) up to 1.9 mm/s off, most of all where the measured one is near zero.", "At Ba, Au1 and Au2, a coarser mesh of k-points may change the gradient by up to a quarter, or by 0.04 × 10²¹ V/m² where it is small.", "The remaining notes are on the crystal's structure and ground state.", "The crystal lies 12 meV per atom above another structure of this formula, one built by analogy in space group P2_1/m."]}, "run_times": {"this_property": ["r²SCAN+rVV10 single point with electric field gradients (10 atoms, 1,280 k-points): 2.1 min on 4 vCPUs (Intel Xeon).", "r²SCAN+rVV10 single point with electric field gradients on a coarser k-mesh as a check (10 atoms, 648 k-points): 35 s on 4 vCPUs (Intel Xeon).", "r²SCAN+rVV10 single point (10 atoms, 294 k-points): 25 s on 4 vCPUs (AMD EPYC).", "Together these used 13 vCPU-minutes."]}}